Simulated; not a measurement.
{"formula": "C13H15NO3", "space_group": "P-1", "property": "electric field gradients and quadrupole couplings", "method": {"name": "r²SCAN+rVV10", "program": "dft", "known_error": "In our tests on 74 crystals, 83 quadrupole couplings of various elements lay typically 10% from the measured ones, and within 25% four times in five, though small ones can be far off."}, "notes": ["The gradients are for atoms at rest. Vzz is the tensor's principal value of largest size. A coupling is the size of eQVzz/h, for the isotope's tabulated quadrupole moment Q (Stone, IAEA, INDC(NDS)-0833, 2021). A site's number counts its element's sites in the structure's order.", "Our tests had no ²H, and no ¹⁴N in a molecule. Where water or a CH₃, NH₃ or NH₄ group turns, a measured coupling is an average, and can be far smaller.", "The remaining notes are on the crystal's structure and ground state.", "In a crystal of molecules, the gap in r²SCAN+rVV10 was typically 35 to 45% narrower than by G₀W₀ in our tests."], "caution": "Some of these results are doubtful; see the notes after them.", "values": {"sites": {"C1": {"Vzz_1e21_V_per_m2": 4.15, "asymmetry": 0.18}, "C2": {"Vzz_1e21_V_per_m2": 0.75, "asymmetry": 0.7}, "C3": {"Vzz_1e21_V_per_m2": 2.95, "asymmetry": 0.68}, "C4": {"Vzz_1e21_V_per_m2": 0.58, "asymmetry": 0.48}, "C5": {"Vzz_1e21_V_per_m2": -2.17, "asymmetry": 0.76}, "C6": {"Vzz_1e21_V_per_m2": 4.94, "asymmetry": 0.01}, "C7": {"Vzz_1e21_V_per_m2": 2.36, "asymmetry": 0.46}, "C8": {"Vzz_1e21_V_per_m2": 1.01, "asymmetry": 0.86}, "C9": {"Vzz_1e21_V_per_m2": 3.17, "asymmetry": 0.28}, "C10": {"Vzz_1e21_V_per_m2": -3.27, "asymmetry": 0.85}, "C11": {"Vzz_1e21_V_per_m2": -2.76, "asymmetry": 0.8}, "C12": {"Vzz_1e21_V_per_m2": 1.12, "asymmetry": 0.4}, "C13": {"Vzz_1e21_V_per_m2": -0.26, "asymmetry": 0.48}, "H1": {"Vzz_1e21_V_per_m2": 2.77, "asymmetry": 0.08, "isotope": "2H", "quadrupole_coupling_size_MHz": 0.191, "highest_NQR_line_MHz": 0.147}, "H2": {"Vzz_1e21_V_per_m2": 2.78, "asymmetry": 0.02, "isotope": "2H", "quadrupole_coupling_size_MHz": 0.192, "highest_NQR_line_MHz": 0.145}, "H3": {"Vzz_1e21_V_per_m2": 2.82, "asymmetry": 0.03, "isotope": "2H", "quadrupole_coupling_size_MHz": 0.195, "highest_NQR_line_MHz": 0.148}, "H4": {"Vzz_1e21_V_per_m2": 2.65, "asymmetry": 0.01, "isotope": "2H", "quadrupole_coupling_size_MHz": 0.183, "highest_NQR_line_MHz": 0.138}, "H5": {"Vzz_1e21_V_per_m2": 2.74, "asymmetry": 0.01, "isotope": "2H", "quadrupole_coupling_size_MHz": 0.189, "highest_NQR_line_MHz": 0.143}, "H6": {"Vzz_1e21_V_per_m2": 2.64, "asymmetry": 0.18, "isotope": "2H", "quadrupole_coupling_size_MHz": 0.182, "highest_NQR_line_MHz": 0.145}, "H7": {"Vzz_1e21_V_per_m2": 2.79, "asymmetry": 0.09, "isotope": "2H", "quadrupole_coupling_size_MHz": 0.193, "highest_NQR_line_MHz": 0.149}, "H8": {"Vzz_1e21_V_per_m2": 2.82, "asymmetry": 0.06, "isotope": "2H", "quadrupole_coupling_size_MHz": 0.195, "highest_NQR_line_MHz": 0.149}, "H9": {"Vzz_1e21_V_per_m2": 2.78, "asymmetry": 0.05, "isotope": "2H", "quadrupole_coupling_size_MHz": 0.192, "highest_NQR_line_MHz": 0.146}, "H10": {"Vzz_1e21_V_per_m2": 2.79, "asymmetry": 0.08, "isotope": "2H", "quadrupole_coupling_size_MHz": 0.193, "highest_NQR_line_MHz": 0.148}, "H11": {"Vzz_1e21_V_per_m2": 2.92, "asymmetry": 0.06, "isotope": "2H", "quadrupole_coupling_size_MHz": 0.202, "highest_NQR_line_MHz": 0.154}, "H12": {"Vzz_1e21_V_per_m2": 2.71, "asymmetry": 0.03, "isotope": "2H", "quadrupole_coupling_size_MHz": 0.187, "highest_NQR_line_MHz": 0.142}, "H13": {"Vzz_1e21_V_per_m2": 2.71, "asymmetry": 0.03, "isotope": "2H", "quadrupole_coupling_size_MHz": 0.187, "highest_NQR_line_MHz": 0.142}, "H14": {"Vzz_1e21_V_per_m2": 2.75, "asymmetry": 0.04, "isotope": "2H", "quadrupole_coupling_size_MHz": 0.19, "highest_NQR_line_MHz": 0.145}, "H15": {"Vzz_1e21_V_per_m2": 2.8, "asymmetry": 0.03, "isotope": "2H", "quadrupole_coupling_size_MHz": 0.193, "highest_NQR_line_MHz": 0.146}, "O1": {"Vzz_1e21_V_per_m2": -14.5, "asymmetry": 0.17, "isotope": "17O", "quadrupole_coupling_size_MHz": 8.97, "highest_NQR_line_MHz": 2.67}, "O2": {"Vzz_1e21_V_per_m2": -14.6, "asymmetry": 0.09, "isotope": "17O", "quadrupole_coupling_size_MHz": 9.06, "highest_NQR_line_MHz": 2.71}, "O3": {"Vzz_1e21_V_per_m2": 15.6, "asymmetry": 0.45, "isotope": "17O", "quadrupole_coupling_size_MHz": 9.65, "highest_NQR_line_MHz": 2.79}, "N": {"Vzz_1e21_V_per_m2": -4.48, "asymmetry": 0.59, "Vzz_axis": "at 90° to the line to its nearest atom, an H", "isotope": "14N", "quadrupole_coupling_size_MHz": 2.22, "highest_NQR_line_MHz": 1.99}}}, "structure": {"cell": {"a": 5.048, "b": 10.274, "c": 11.39, "alpha": 106.71, "beta": 102.07, "gamma": 93.82}, "sites": [["C", "2i", 0.0159, 0.23, 0.1593], ["C", "2i", 0.0221, 0.3549, 0.2742], ["C", "2i", 0.0432, 0.4921, 0.2524], ["C", "2i", 0.161, 0.4905, 0.856], ["C", "2i", 0.1719, 0.8753, 0.8331], ["C", "2i", 0.19, 0.1681, 0.5229], ["C", "2i", 0.2346, 0.5939, 0.3297], ["C", "2i", 0.227, 0.6791, 0.674], ["C", "2i", 0.3059, 0.8291, 0.7379], ["C", "2i", 0.3499, 0.0478, 0.3484], ["C", "2i", 0.4359, 0.0563, 0.8333], ["C", "2i", 0.4429, 0.7983, 0.1269], ["C", "2i", 0.4747, 0.943, 0.736], ["H", "2i", -0.0223, 0.1295, 0.4737], ["H", "2i", 0.134, 0.558, 0.9451], ["H", "2i", 0.1368, 0.3852, 0.8586], ["H", "2i", 0.2063, 0.3519, 0.3438], ["H", "2i", 0.1759, 0.651, 0.5712], ["H", "2i", 0.1948, 0.0799, 0.9645], ["H", "2i", 0.2082, 0.2738, 0.5821], ["H", "2i", 0.2457, 0.6963, 0.3208], ["H", "2i", 0.2205, 0.7893, 0.1097], ["H", "2i", 0.2645, 0.1031, 0.5795], ["H", "2i", 0.3824, 0.578, 0.4067], ["H", "2i", 0.3716, 0.5177, 0.8516], ["H", "2i", 0.3934, 0.6226, 0.7016], ["H", "2i", 0.4988, 0.2593, 0.958], ["H", "2i", 0.512, 0.7526, 0.2015], ["O", "2i", 0.1588, 0.2273, 0.083], ["O", "2i", 0.2157, 0.9432, 0.345], ["O", "2i", 0.355, 0.1703, 0.4344], ["N", "2i", 0.2549, 0.0136, 0.8908]], "relaxed_in": "r²SCAN+rVV10", "starting_structure": "a measured one from the Crystallography Open Database"}, "ground_state": {"method": "r²SCAN+rVV10", "program": "dft", "energy_above_hull_meV_per_atom": 177, "magnetic_order": "none"}, "notes_on_the_results": {"notes": ["By Löwdin's projections, N's p orbital along the axis of Vzz holds 1.49 electrons, and the two across it 1.25 each on average. These counts move charge from anions to cations, so they compare only between sites with like neighbours, and to about 0.03 electron. In our tests such counts followed large changes of a gradient, but not always those of about 10%.", "Where the asymmetry is near 1, Vzz's sign and axis say little.", "The remaining notes are on the crystal's structure and ground state.", "Its volume ends 9% smaller than in the measured structure from which it began. The calculation leaves out thermal and zero-point expansion."]}, "run_times": {"this_property": ["r²SCAN+rVV10 single point with electric field gradients (64 atoms, 84 k-points): 25 s on 16 vCPUs (AMD EPYC).", "r²SCAN+rVV10 single point (64 atoms, 84 k-points): 39 s on 16 vCPUs (AMD EPYC).", "Together these used 17 vCPU-minutes."]}}